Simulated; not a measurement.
{"formula": "TiPd3", "space_group": "P6_3/mmc", "property": "relaxed structure and ground state", "method": {"name": "r²SCAN", "program": "ABINIT 10.8.3", "in_general": "The crystal is relaxed with density functional theory in ABINIT, a plane-wave PAW code, using r²SCAN, a meta-GGA functional, with spin. DFT starts from a learned potential's guess (PET-MAD or PET-OMat) where that lies near the starting structure, and from the starting structure too where the guess goes far. A few collinear magnetic orders are tried wherever a moment survives, and the relaxation keeps the starting symmetry unless such an order lowers it. All this is at 0 K, for perfectly ordered crystals, without zero-point energy, spin–orbit coupling, a Hubbard U or long-range dispersion forces. ABINIT's PAW files are the JTH set, which was made with PBE."}, "values": {"volume_Å3_per_atom": 14.88, "density_g_per_cm3": 10.25, "formation_energy_eV_per_atom": -0.645, "band_gap_eV": 0.0, "magnetic_order": "none"}, "structure": {"cell": {"a": 5.52, "c": 9.02}, "sites": [["Ti", "2a", 0, 0, 0], ["Ti", "2c", "1/3", "2/3", 0.25], ["Pd", "6g", 0.5, 0, 0], ["Pd", "6h", 0.8337, 0.6674, 0.25]], "relaxed_in": "r²SCAN", "starting_structure": "a calculated one from the Materials Project", "before_relaxation": {"space_group": "P6_3/mmc", "cell": {"a": 5.514, "c": 8.99}, "sites": [["Ti", "2a", 0, 0, 0], ["Ti", "2c", "1/3", "2/3", 0.25], ["Pd", "6g", 0.5, 0, 0], ["Pd", "6h", 0.8335, 0.667, 0.25]]}}, "notes_on_the_results": {"notes": ["Relaxed TiPd₃: space group P6_3/mmc, 16 atoms in the primitive cell, 14.88 Å³ per atom, 10.25 g/cm³", "Neighbours: Ti1 has 12 Pd at 2.76 Å [cuboctahedron]. Ti2 has 12 Pd at 2.76 Å [anticuboctahedron]. Pd1 has 4 Ti at 2.76 Å and 8 Pd at 2.76 Å [cuboctahedron]. Pd2 has 8 Pd (2 at 2.75, 4 at 2.76 and 2 at 2.77 Å) and 4 Ti at 2.76 Å [anticuboctahedron]. The shortest Ti–Ti distance is 3.90 Å.", "Formation energy: −0.645 eV per atom, from ω-Ti (space group P6/mmm, lower in r²SCAN than its usual form) and fcc Pd (space group Fm-3m, ferromagnetic in r²SCAN, unlike the real metal; the moments lower it by about 10 meV per atom).", "Magnetism: no moments. No lower state came from starting with parallel spins.", "Band gap (r²SCAN): none, so it is a metal. The density of states at the Fermi level, averaged over about 0.1 eV, is 0.32 per eV per atom."]}, "run_times": {"this_calculation": ["ABINIT, r²SCAN single point, 4 runs (16 atoms): from 9.4 min (144 k-points, light settings) to 26 min (144 k-points, spin-polarised, light settings) on 16 vCPUs (AMD EPYC), summing to 61 min.", "The learned potential PET-OMat, finite-difference Hessian to precondition DFT's relaxation, 2 runs (16 atoms): 8 to 9 s each on 4 vCPUs (AMD EPYC).", "ABINIT, r²SCAN relaxation, 2 runs (16 atoms, 2 steps): 15 min (144 k-points) and 24 min (245 k-points) on 16 vCPUs (AMD EPYC).", "ABINIT, r²SCAN single point with band energies (16 atoms, 245 k-points, bands at 64 k-points): 43 min on 16 vCPUs (AMD EPYC).", "Together these used 38 vCPU-hours."]}}